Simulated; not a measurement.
{"formula": "WNi6Au", "space_group": "P4/mmm", "property": "electric field gradients and quadrupole couplings", "method": {"name": "r²SCAN", "program": "our DFT code", "known_error": "These runs use our DFT code's usual PAW data, as the ground state did."}, "notes": ["The gradients are for atoms at rest. Vzz is the tensor's principal value of largest size. A coupling is the size of eQVzz/h, for the isotope's tabulated quadrupole moment Q (Stone, IAEA, INDC(NDS)-0833, 2021). A site's number counts its element's sites in the structure's order.", "Spin–orbit coupling is left out, which can move the gradients at and beside W and Au. In our tests it moved some heavy elements' by next to nothing, and Bi's in Bi₂Se₃ by over half.", "We haven't compared a gradient at W with measurement, so the known error doesn't cover it.", "The gradients are those of the magnetic state, whose order, uneven filling of the orbitals or slight distortion can give a site a gradient or an asymmetry that the structure's symmetry forbids. Where it makes a site's atoms differ, the largest is given. An NQR line leaves out the hyperfine field of that order, which would split it."], "caution": "Some of these results are doubtful; see the notes after them.", "values": {"sites": {"W": {"Vzz_1e21_V_per_m2": 1.7, "asymmetry": 0.0}, "Ni1": {"Vzz_1e21_V_per_m2": -4.29, "asymmetry": 0.0, "isotope": "61Ni", "quadrupole_coupling_size_MHz": 16.8, "highest_NQR_line_MHz": 8.41}, "Ni2": {"Vzz_1e21_V_per_m2": 1.19, "asymmetry": 0.0, "isotope": "61Ni", "quadrupole_coupling_size_MHz": 4.65, "highest_NQR_line_MHz": 2.33}, "Ni3": {"Vzz_1e21_V_per_m2": -2.37, "asymmetry": 0.59, "isotope": "61Ni", "quadrupole_coupling_size_MHz": 9.29, "highest_NQR_line_MHz": 4.91}, "Au": {"Vzz_1e21_V_per_m2": 1.9, "asymmetry": 0.0, "Vzz_axis": "along c", "isotope": "197Au", "quadrupole_coupling_size_MHz": 25.1, "highest_NQR_line_MHz": 12.6}}}, "structure": {"cell": {"a": 3.624, "c": 7.247}, "sites": [["W", "1a", 0, 0, 0], ["Ni", "1c", 0.5, 0.5, 0], ["Ni", "1d", 0.5, 0.5, 0.5], ["Ni", "4i", 0, 0.5, 0.237], ["Au", "1b", 0, 0, 0.5]], "relaxed_in": "r²SCAN", "starting_structure": "a guess, made by putting other elements into a known structure and scaling its cell"}, "ground_state": {"method": "r²SCAN", "program": "our DFT code", "energy_above_hull_meV_per_atom": 37, "magnetic_order": "antiferromagnetic", "kind_of_order_is_decided_in_this_method": false}, "notes_on_the_results": {"notes": ["By Löwdin's projections in our DFT code, Au's d orbitals hold 9.69 electrons, and dxy + dx²−y² − (dxz + dyz)/2 − dz² is −0.01, with z along the axis of Vzz. These counts move charge from anions to cations, so they compare only between sites with like neighbours, and to about 0.03 electron. A positive imbalance makes Vzz more positive, but uneven p orbitals, which aren't counted, often outweigh it.", "The gradient at Au is less sure than the known error says. Those of linear gold(I) were 11 to 38% too small, and those of square-planar gold(III) up to 1.9 mm/s off, most of all where the measured one is near zero.", "The gradient at Ni1, Ni2 and Ni3 is less sure than the known error says. In our repeats of gradients over 0.3 × 10²¹ V/m² that passed our other checks, our DFT code's and VASP's sizes differed by over a quarter at 17 of 48 sites of Ni, against 4% of the sites of most other elements.", "At W, Ni1, Ni2 and Ni3, a coarser mesh of k-points may change the gradient by up to a quarter, or by 0.04 × 10²¹ V/m² where it is small.", "The remaining notes are on the crystal's structure and ground state.", "The magnetic order is undecided, since the lowest states are too close to rank with confidence. DFT often gives a metal weak moments that the real one lacks, so this one's may not be real."]}, "run_times": {"this_property": ["Our DFT code, r²SCAN single point with electric field gradients (16 atoms, 972 k-points, spin-polarised): 2.1 min on 16 vCPUs (Intel Xeon).", "Our DFT code, r²SCAN single point with electric field gradients on a coarser k-mesh as a check (16 atoms, 490 k-points, spin-polarised): 2.3 min on 4 vCPUs (Intel Xeon).", "Our DFT code, r²SCAN single point (16 atoms, 490 k-points, spin-polarised): 40 s on 16 vCPUs (AMD EPYC).", "Together these used 53 vCPU-minutes."]}}